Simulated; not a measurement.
{"formula": "Li2YbGeOS3", "space_group": "Cm", "property": "effective masses", "method": {"name": "r²SCAN without spin–orbit coupling or phonons, as the bare bands' conductivity masses, averaged over each edge's carriers at 300 K", "program": "The DFT code and BoltzTraP2 26.3.1"}, "notes": ["A carrier's mass is the harmonic mean over directions.", "The distance to the next band is the least at one k-point, among the states within 0.1 eV of the edge.", "Spin–orbit coupling on its heavy atoms can change the masses markedly.", "Values are capped at 50 mₑ. A heavier mass is only rough, and the interpolation's noise can make it far too light.", "r²SCAN puts ytterbium's filled 4f states too high, so the holes here may be theirs where a real crystal's aren't.", "Coordinates of k are in the reciprocal axes of the conventional cell.", "The remaining notes are on the crystal's structure and ground state.", "r²SCAN binds trivalent Yb too weakly, by about 0.6 eV for each Yb atom beyond its usual error, and divalent YbCl₂ by 0.4, in our tests against measurement.", "r²SCAN puts ytterbium's filled 4f states too high, so the real gap may be much wider than r²SCAN's.", "The ground state's two gaps alone don't show whether spin–orbit coupling has inverted the bands.", "With spin–orbit coupling a gap in r²SCAN is usually too narrow, unless the bands are inverted, so it needn't be nearer the real one than the gap without."], "caution": "Some of these results are doubtful; see the notes after them.", "structure": {"cell": {"a": 7.786, "b": 8.663, "c": 5.459, "beta": 130.12}, "sites": [["Li", "4b", 0, 0.2143, 0], ["Yb", "2a", 0.4239, 0, 0.4516], ["Ge", "2a", 0.9903, 0, 0.5644], ["O", "2a", 0.0652, 0, 0.9492], ["S", "2a", 0.6255, 0, 0.1333], ["S", "4b", 0.1337, 0.2115, 0.5314]], "relaxed_in": "r²SCAN", "starting_structure": "a calculated one from the Open Quantum Materials Database"}, "values": {"electron_mass_mₑ": 0.79, "electron_masses_by_direction_mₑ": {"at 7° from the normal to the bc plane": 0.55, "along b": 0.66, "at 7° from c": 2.0}, "electron_density_of_states_mass_mₑ": 0.85, "effective_density_of_conduction_states_at_300_K_per_cm3": 2e+19, "conduction_bottom_at": "zone-boundary point k = (1, 0, −0.5)", "distance_to_the_next_conduction_band_eV": 1.19, "hole_mass_mₑ": "over 50", "hole_masses_by_direction_mₑ": {"along b": "over 50", "at 3° from [10−1]": "over 50", "at 22° from [101]": "over 50"}, "hole_density_of_states_mass_mₑ": "over 50", "valence_top_at": "zone-boundary point k = (0, 0, 0.5)", "distance_to_the_next_valence_band_eV": 0.0}, "ground_state": {"method": "r²SCAN", "program": "dft", "energy_above_hull_meV_per_atom": 104, "magnetic_order": "none"}, "notes_on_the_results": {"notes": ["Holes, whose edge lies at the zone-boundary point k = (0, 0, 0.5): 260 mₑ along b, 330 at 3° from [10−1] and 360 at 22° from [101], with a harmonic mean of 310. Their density-of-states mass, with all bands and valleys, is 84 mₑ. At the edge's own wavevector, the next band lies 0.02 eV lower. Among the states within 0.1 eV of the edge, that vertical distance falls to zero.", "HSE06 puts the valence top at zone-boundary point k = (0.5, 0.5, −0.5), so the holes' masses may differ from these.", "The gap of these bands, 0.51 eV, is well under HSE06's, 2.38, so their edges may be other states than the real ones, or have other shapes."], "on_the_method": {"known_error": "We have no test on bands as narrow as its holes', whose masses depend strongly on the functional, and whose real carriers often hop as small polarons."}}, "run_times": {"this_property": ["r²SCAN single point with band energies, 2 runs (8 atoms, 160 k-points): 16 s (bands at 1 k-point) and 21 s (bands at 116 k-points) on 4 vCPUs (Intel Xeon).", "r²SCAN single point with band energies, 4 runs (8 atoms, 160 k-points): from 10 s (bands at 255 k-points) to 17 s (bands at 320 k-points) on 16 vCPUs (Intel Xeon), summing to 53 s.", "BoltzTraP2, band interpolation and Boltzmann transport (8 atoms, 8 bands, 617 irreducible k-points): 10 s on 4 vCPUs (Intel Xeon).", "Together these used 17 vCPU-minutes."]}}